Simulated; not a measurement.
{"formula": "Ag2Au3Zn8", "space_group": "C2/m", "property": "Bader charges", "method": {"name": "r²SCAN, with Bader's analysis of the density", "program": "our DFT code", "known_error": "In our tests on over 100 crystals, our DFT code's and VASP's mean charges of an element differed by 0.01 e in the median, and by about 0.3 e at most, in perchlorates, where our DFT code's match a calculation with all the electrons."}, "notes": ["Sites are numbered by element in the order of the structure's list, and are given only where an element's atoms differ by 0.05 e or more.", "A Bader charge is not an oxidation state: in a salt it's usually smaller, and in an alloy it also counts how the atoms share the space.", "Our own script averages the atoms' charges, and gives any maximum of the density on a bond between two like atoms of a non-metal or metalloid to those atoms.", "Electrons between the atoms, as in an electride, count as an atom's unless the density has a maximum there.", "The values leave out spin–orbit coupling."], "structure": {"cell": {"a": 10.288, "b": 9.076, "c": 4.66, "beta": 106.77}, "sites": [["Ag", "4i", 0.2947, 0, 0.1375], ["Au", "2a", 0, 0, 0], ["Au", "4h", 0, 0.2562, 0.5], ["Zn", "4i", 0.1478, 0, 0.5672], ["Zn", "4i", 0.4241, 0, 0.7144], ["Zn", "8j", 0.1461, 0.2472, 0.1068]], "relaxed_in": "r²SCAN", "starting_structure": "a calculated one from the Alexandria database"}, "values": {"mean_charges_e": {"Ag": -0.3, "Au": -0.73, "Zn": 0.35}, "charges_of_unlike_sites_e": {"Au1": -0.68, "Au2": -0.75, "Zn1": 0.45, "Zn2": 0.23, "Zn3": 0.36}, "mean_basin_volumes_Å3": {"Ag": 17.8, "Au": 21.4, "Zn": 13.5}}, "ground_state": {"method": "r²SCAN", "program": "our DFT code", "energy_above_hull_meV_per_atom": 80, "magnetic_order": "none"}, "run_times": {"this_property": ["Our DFT code, r²SCAN single point with Bader charges (13 atoms, 432 k-points): 30 s on 16 vCPUs (Intel Xeon)."]}}